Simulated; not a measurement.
{"formula": "SrMnF4", "space_group": "I4/mcm", "property": "effective masses", "method": {"name": "r²SCAN+U without spin–orbit coupling or phonons, as the bare bands' conductivity masses, averaged over each edge's carriers at 300 K", "program": "The DFT code and BoltzTraP2 26.3.1"}, "notes": ["A carrier's mass is the harmonic mean over directions.", "The distance to the next band is the least at one k-point, among the states within 0.1 eV of the edge.", "The moments are held in their order, which a real crystal may have lost at 300 K. Another order, even of nearly the same energy, can halve or double a heavy mass.", "These masses can depend strongly on the U, and with the same U two codes differed by a quarter in one of our tests. Real carriers in such a crystal may hop as small polarons, which are left out.", "Coordinates of k are in the reciprocal axes of the conventional cell.", "The remaining notes are on the crystal's structure and ground state.", "In our tests on five chlorides and bromides, the gap in r²SCAN with a U was up to 1.5 eV too narrow. We have tested no fluoride, whose gap may be several eV too narrow.", "r²SCAN+U can choose the wrong magnetic order, or give one to a crystal that really has none."], "caution": "Some of these results are doubtful; see the notes after them.", "values": {"electron_mass_mₑ": 0.6, "electron_masses_by_direction_mₑ": {"in the ab plane": 0.59, "along c": 0.63}, "electron_density_of_states_mass_mₑ": 0.6, "effective_density_of_conduction_states_at_300_K_per_cm3": 1.2e+19, "conduction_bottom_at": "Γ", "distance_to_the_next_conduction_band_of_its_spin_eV": 1.26, "hole_mass_mₑ": 9.9, "hole_masses_by_direction_mₑ": {"in the ab plane": 23, "along c": 4.6}, "hole_density_of_states_mass_mₑ": 11, "effective_density_of_valence_states_at_300_K_per_cm3": 8.7e+20, "valence_top_at": "zone-boundary point k = (0.5, 0.5, 0)", "distance_to_the_next_valence_band_of_its_spin_eV": 1.36}, "structure": {"cell": {"a": 5.599, "c": 11.102}, "sites": [["Sr", "4a", 0, 0, 0.25], ["Mn", "4d", 0, 0.5, 0], ["F", "16l", 0.1991, 0.6991, 0.1212]], "relaxed_in": "r²SCAN+U (U = 1.7 eV on Mn)", "starting_structure": "a calculated one from the Open Quantum Materials Database"}, "ground_state": {"method": "r²SCAN+U", "program": "dft", "energy_above_hull_meV_per_atom": 47, "magnetic_order": "antiferromagnetic"}, "notes_on_the_results": {"notes": ["The remaining notes are on the crystal's structure and ground state.", "Another structure of this formula, one from Alexandria in space group I4_1/a, lies 17 meV per atom below the crystal."], "on_the_method": {"known_error": "We have no test on magnets or on bands as narrow as its holes', whose masses depend strongly on the functional and the U, and whose real carriers often hop as small polarons."}}, "run_times": {"this_property": ["r²SCAN+U single point with band energies, 5 runs (12 atoms, 245 k-points, spin-polarised): from 8 s (bands at 112 k-points) to 41 s (bands at 320 k-points) on 16 vCPUs, summing to 1.7 min.", "BoltzTraP2, band interpolation and Boltzmann transport (12 atoms, 4 bands, 398 irreducible k-points): 4 s on 4 vCPUs (AMD EPYC).", "Together these used 27 vCPU-minutes."]}}